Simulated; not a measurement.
{"formula": "Ca2Rh2In", "space_group": "C2/c", "property": "relaxed structure and formation energy", "method": {"name": "r²SCAN", "program": "dft", "known_error": "On alloys and other crystals with few anions or none in our tests, it missed measured formation enthalpies by 0.05 eV per atom and volumes by 1.5% on average. Its competing phases and elements may have used any of our builds. Put on one zero, their energies agreed within 0.13 meV per atom in nine of ten, but about one magnetic run in fifty ended in another state."}, "notes": ["A learned potential took the relaxation's first steps, and DFT finished it. No distortion of lower symmetry was looked for, except any that an order of spins or orbitals brings, so the crystal may be unstable against one.", "The hull is built from a list of measured and predicted phases of these elements, in the same method. Most of those were relaxed by a learned potential and then loosely by DFT, which in a few left the potential's cell as it was.", "In our tests the cohesive energies of 22 transition metals missed by 0.4 eV per atom on average, and a compound carries its elements' errors in proportion.", "The states at the Fermi level are averaged over about 0.1 eV.", "The formation energy is relative to fcc Ca, fcc Rh and tetragonal In."], "structure": {"cell": {"a": 10.242, "b": 5.657, "c": 7.911, "beta": 104.32}, "sites": [["Ca", "8f", 0.1471, 0.1445, 0.1455], ["Rh", "8f", 0.1415, 0.3499, 0.5098], ["In", "4e", 0, 0.6214, 0.25]], "relaxed_in": "r²SCAN", "before_relaxation": {"source": "a calculated one, made by putting other elements into a structure from the Materials Project or the Crystallography Open Database and relaxing it with the learned potential PET-OMat", "space_group": "C2/c", "cell": {"a": 10.299, "b": 5.722, "c": 7.995, "beta": 104.44}, "sites": [["Ca", "8f", 0.1473, 0.1438, 0.1459], ["Rh", "8f", 0.141, 0.3491, 0.5095], ["In", "4e", 0, 0.6212, 0.25]]}}, "values": {"formation_energy_eV_per_atom": -0.559, "energy_above_hull_meV_per_atom": 14, "cohesive_energy_eV_per_atom": 4.05, "band_gap_eV": 0.0, "states_at_fermi_level_per_eV_per_atom": 0.43, "unenhanced_sommerfeld_coefficient_mJ_per_K2_per_mol_of_atoms": 1.01, "density_g_per_cm3": 5.99, "volume_Å3_per_atom": 22.2, "magnetic_order": "none", "dimensions_of_bonding": 3, "is_polar": false, "nearest_neighbours_Å": {"Rh–Rh": 2.53, "Rh–In": 2.66, "Ca–Rh": 2.99}, "neighbours": {"Ca": "6 Rh at 2.99 to 3.21 Å, 4 In (1 at 3.29, 1 at 3.39 and 2 at 3.51 Å) and 5 Ca at 3.67 to 3.78 Å", "Rh": "1 Rh at 2.53 Å, 2 In at 2.66 and 2.69 Å and 6 Ca at 2.99 to 3.21 Å", "In": "4 Rh (2 at 2.66 and 2 at 2.69 Å) and 8 Ca (2 at 3.29, 2 at 3.39 and 4 at 3.51 Å)"}, "lowest_mixture_of_other_formulas": [{"formula": "Ca3Rh2In2", "space_group": "Pbcm", "share_of_atoms": 0.7, "formation_energy_eV_per_atom": -0.577, "structure_is_from": "Alexandria"}, {"formula": "CaRh2", "space_group": "P6_3/mmc", "share_of_atoms": 0.3, "formation_energy_eV_per_atom": -0.448, "structure_is_by_analogy": true}], "energy_above_that_mixture_meV_per_atom": -21}, "notes_on_the_results": {"notes": ["The crystal lies 14 meV per atom above another structure of this formula, one from OQMD in space group Immm. That structure has a formation energy of −0.573 eV per atom and 21.9 Å³ per atom, and is listed with 5 atoms in its primitive cell. On its own mesh of k-points, that structure's gap is zero in r²SCAN.", "No lower state came from starting with parallel or opposed spins."]}, "run_times": {"relaxation_and_ground_state": ["The learned potential PET-MAD, first guess at the structure, which DFT may not use (10 atoms): 13 s on 4 vCPUs (AMD EPYC).", "r²SCAN single point, 8 runs: from 17 s (10 atoms, 48 k-points, spin-polarised) to 53 s (10 atoms, 192 k-points, spin-polarised, light settings) on 4 vCPUs (Intel Xeon), summing to 5.0 min.", "r²SCAN single point, 3 runs: from 9 s (10 atoms, 400 k-points) to 27 s (10 atoms, 192 k-points, spin-polarised, light settings) on 16 vCPUs, summing to 54 s.", "r²SCAN relaxation (10 atoms, 192 k-points, 6 steps): 52 s on 4 vCPUs (Intel Xeon 6975P-C).", "r²SCAN single point with band energies (10 atoms, 200 k-points, bands at 297 k-points): 45 s on 4 vCPUs (AMD EPYC 9R45).", "Together these used 42 vCPU-minutes."]}}